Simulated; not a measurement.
{"property": "core-level binding energies and their shifts (XPS)", "surface": "amorphous SiO₂ with 4.1 OH per nm²", "species": "What this step leaves on the surface.", "step": "Later ligand exchange, on amorphous SiO₂ with 4.1 OH per nm²: first SiHCl₃ binds at O–H and loses Cl as HCl; then the grafted group loses Cl as HCl to another O–H; and in this step the grafted group loses Cl as HCl to another O–H", "equation": "O–H* + (O)₂SiHCl* → (O)₃SiH* + HCl", "notation": "A star marks what is bound to the surface. The atoms before a grafted atom count the surface's hydrogens that its ligands have taken, and it may be bonded to more.", "molecules": ["SiHCl₃, trichlorosilane (TCS)", "HCl, hydrogen chloride"], "series": ["Core levels after a step on several surfaces: first SiHCl₃ binds at X–H and loses Cl as HCl; then the grafted group loses Cl as HCl to another X–H; and in this step the grafted group loses Cl as HCl to another X–H, changing the surface", "Core levels after a step on amorphous SiO₂ with 4.1 OH per nm²: first SiHL₃ binds at O–H and loses L as HL; then the grafted group loses L as HL to another O–H; and in this step the grafted group loses L as HL to another O–H, changing the ligand L", "Core levels after a step on amorphous SiO₂ with 4.1 OH per nm²: first a precursor of Si binds at O–H and loses Cl as HCl; then the grafted group loses Cl as HCl to another O–H; and in this step the grafted group loses Cl as HCl to another O–H, changing the rest of the precursor", "Core levels after a step on amorphous SiO₂ with 4.1 OH per nm²: SiHCl₃ loses one Cl after another, the first as it arrives from the gas, changing the number of ligands already lost"], "slab": "The slab was cut from a glass that the learned potential PET-MAD-S 1.6 quenched from the melt, and that r²SCAN+rVV10 relaxed to zero stress. Its lower part is held, and the cut bonds there are capped with H or OH. That potential chose which silanols to condense, and annealed the top, and r²SCAN+rVV10 then chose among several forms. Here its cell has 60 O, 30 Si and 10 H in all, on 1.45 nm², which makes 0.69 of the added species per nm². This is one patch of 1.5 nm² of one glass, whose sites differ from each other and from other patches'. It has strained small rings, and hollows about 5 Å deep. The clean face is metastable, as a rearranged form of a slab of 101 atoms lies about 1.6 eV lower in r²SCAN+rVV10.", "definition": "A binding energy is the energy that takes one electron out of that atom's core shell, with the other electrons relaxed and the nuclei held, as in the main line of an X-ray photoelectron spectrum (XPS). It counts from the clean face's vacuum level, with the substrate's own lines held where they are on the clean face, as spectra are aligned in practice. A measured spectrum counts from the sample's Fermi level, and so lies several eV lower, so it's the distances between the lines here, the substrate's included, that compare with one. A shift is this line less the other, so that a positive one is a higher binding energy. Its initial-state part is the change in the depth of the shell's Kohn–Sham level without a hole, and its final-state part is the rest, which is negative where the hole is better screened. Satellites, multiplets and vibrations are left out.", "method": "Plane-wave PAW DFT in VASP 6.6.1, in r²SCAN, HSE06 and PBEsol, all on that one structure, with a cutoff of 450 eV, real-space projectors, Gaussian smearing of 0.05 eV, the Γ point, and the Coulomb kernel cut off across the vacuum. The PAW files are O, Si_GW and H. Each energy is the difference of two self-consistent total energies, with and without the hole (ΔSCF). The hole is spherical and has no spin, and the rest of the core is frozen. The runs have no spin. The electron leaves the slab. Our own classical correction turns the thin slab, with a hole in every cell, into a thick solid with one hole. It treats the hole as a charge in a layered dielectric (after Komsa and Pasquarello, Phys. Rev. Lett. 110, 095505, 2013), whose permittivity is the slab's own answer to a field in r²SCAN. With a hole the bands' fillings are held, with few or no empty bands, so VASP's warnings of too few bands and of their order are expected. The energy is minimised until a step gains under 3 meV, or for at most 16 steps (twice, if those still gain over 30), in PBEsol from the ground state's orbitals, and then in each other functional from the last one's. That aims at the state which grows out of the ground state, though where the hole pulls an empty level down, electrons can drift into it. Charges are Bader's, from critic2, and count the hole's own. They're only a rough guide to a shift, since a hole makes its atom's basin swell, and the border between two atoms of one element moves easily. So a species' gain of Bader electrons overstates what the hole draws from the slab, most of all where its atom is bonded to the surface. A bond here is a distance within about 0.4 Å of the sum of two covalent radii. For H that is 0.3 Å, so a line's fragment may be named without an H that bridges to the surface.", "scale": "The calculation gives only differences, so each functional is made to match one measured line of each element, which no shift depends on: Si 2p3/2 at 107.1 eV in SiH4 gas (our estimate from the 107.3 eV that Ozaki et al., 2016 give for Si 2p, which we take for the doublet's centre); O 1s at 539.9 eV in H2O gas (as given by Ozaki et al., 2016).", "known_errors": "Our lab check was on OH, water and small molecules on oxides, half of them on TiO₂. r²SCAN missed 14 measured shifts between two lines of one element in one sample by 0.30 eV on average, or 11% of their mean size (HSE06 by 0.31 eV and PBEsol by 0.29 eV), and by 1.1 at most, and had the right sign in 14 of the 14 of 0.2 eV or more. It missed 4 distances between lines of unlike elements by 0.34 eV on average, or 0.16% (HSE06 by 0.26 eV and PBEsol by 0.53 eV), and by 0.5 at most. That met our own marks. It had no case like this one, with such a species on this sort of substrate, so these values' errors may be larger. On the molecules by which we chose the PAW files, r²SCAN's shifts differed on average from those of all-electron PySCF, whose whole core relaxes, by 0.18 eV for Si (7%; 6 molecules; 0.11 eV in the final-state part alone) and 0.03 eV for O (2%; 8 molecules; 0.05 eV in the final-state part alone). In tests on a few insulators and semiconductors, a line moved by 0.03 eV on average and 0.16 at most with the holes twice as far apart, at the same coverage (21 holes, in PBEsol); by 0.03 eV on average and 0.10 at most with a thicker slab (9 holes, in PBEsol); by 0.01 eV on average and 0.08 at most with a finer k-mesh (15 holes, in PBEsol); by 0.03 eV on average and 0.13 at most with a cutoff of 600 eV and exact projectors (9 holes, in r²SCAN). Between our thin slabs of one compound, the distance of the substrate's own lines from each other varies by up to about 0.4 eV (0.7 in SrTiO₃). No shift of a surface species from a free molecule was checked against measurements, and such a one also has the error of the face's vacuum level. The lines are for this coverage, and include the field of the species in the other cells. In three PBEsol tests outside metals, a quarter of the coverage moved a line by 0.14 to 0.37 eV, or 14 to 27% of the species' change to the vacuum level. A line also depends on its structure: bonds 0.02 Å shorter moved one molecule's Hf 4f by 0.22 eV.", "substrate": {"about": "Its own lines are of a hole on one atom near the clean slab's middle, which is only 5 Å under its outermost atoms, moved by their initial-state shifts to the mean of that element's atoms there.", "binding_energy_eV": {"Si 2p3/2": {"r²SCAN": 108.86, "HSE06": 108.91, "PBEsol": 108.59}, "O 1s": {"r²SCAN": 538.2, "HSE06": 538.17, "PBEsol": 538.16}}, "standard_deviation_of_those_atoms'_levels_in_r²SCAN_eV": {"Si": 0.18, "O": 0.16}, "electronic_permittivity_in_the_slab's_middle_in_r²SCAN": 2.3, "change_of_the_vacuum_level_from_the_clean_face's_in_r²SCAN_eV": 0.07}, "lines": [{"line": "Si 2p3/2", "atom": "Si1", "which_is": "Si in SiH, bonded to H, and to 3 O of the surface", "atoms_like_it_with_itself": 1, "bond_lengths_ang": {"H": [1.46], "surface O": [1.65, 1.65, 1.66]}, "height_over_the_clean_face's_outermost_heavy_atom_ang": -0.3, "binding_energy_eV": {"r²SCAN": 108.73, "HSE06": 108.78, "PBEsol": 108.52}, "shifts": [{"from": "the substrate's own line", "eV": {"r²SCAN": -0.13, "HSE06": -0.13, "PBEsol": -0.06}, "initial-state_part_in_r²SCAN_eV": -0.3, "final-state_part_in_r²SCAN_eV": 0.17}, {"from": "free SiHCl3's Si bonded to H and 3 Cl", "eV": {"r²SCAN": -0.82, "HSE06": -0.82, "PBEsol": -0.86}, "initial-state_part_in_r²SCAN_eV": -0.58, "final-state_part_in_r²SCAN_eV": -0.24}], "in_r²SCAN": {"bader_charge_without_and_with_the_hole_e": [3.08, 2.97], "species'_gain_of_bader_electrons_with_the_hole": 0.6, "correction_for_the_hole's_images_already_included_eV": 2.3}}, {"line": "O 1s", "atom": "O2", "which_is": "surface O bonded to Si, and to Si of the species", "atoms_like_it_with_itself": 3, "bond_lengths_ang": {"Si": [1.64], "species Si": [1.65]}, "height_over_the_clean_face's_outermost_heavy_atom_ang": -0.6, "binding_energy_eV": {"r²SCAN": 538.32, "HSE06": 538.31, "PBEsol": 538.3}, "shifts": [{"from": "the substrate's own line", "eV": {"r²SCAN": 0.12, "HSE06": 0.14, "PBEsol": 0.14}, "initial-state_part_in_r²SCAN_eV": 0.02, "final-state_part_in_r²SCAN_eV": 0.1}], "in_r²SCAN": {"bader_charge_without_and_with_the_hole_e": [-1.61, -0.9], "range_of_the_like_atoms'_initial-state_shifts_from_this_one_eV": [-0.04, 0.05], "correction_for_the_hole's_images_already_included_eV": 2.26}}], "agreement_of_the_functionals": {"shifts_whose_sign_they_agree_on": 2, "shifts_whose_sign_they_disagree_on": 0, "other_shifts_within_0.1_eV_of_zero_in_one_or_more": 1, "their_mean_span": "0.04 eV, or 12% of the shifts' mean size"}, "clean_face's_top_atoms'_binding_energies_in_r²SCAN_eV": ["O bonded to H and Si, 0.0 Å deep: 537.80", "O bonded to H and Si, 0.4 Å deep: 538.92", "Si bonded to 4 O, 1.7 Å deep: 108.88", "O bonded to 2 Si, 2.8 Å deep: 538.15"], "structure": {"about": "In Å, with z along the outward normal. The atoms with lines are numbered, and the rest of the species and the slab's nearest atoms follow.", "cell_ang": [[12.048, 0.0, 0.0], [-0.184, 12.041, 0.0], [0.0, 0.0, 22.0]], "atoms": ["Si1 0.00 0.00 0.00", "O2 1.15 1.15 -0.29", "H -0.47 0.16 1.38", "Si 0.89 2.58 -1.05", "O 0.41 -1.58 -0.18", "O -1.19 0.42 -1.09", "O 1.24 2.38 -2.64", "O -0.68 2.95 -0.95", "O 1.78 3.82 -0.46", "Si -0.22 -2.56 -1.35", "Si -1.86 1.88 -1.35", "O 0.22 -1.70 -2.63", "H -3.39 0.18 0.18", "O -3.39 -0.78 0.25", "O -1.82 -2.55 -1.09"]}, "run_times": ["the ground state of a slab in VASP, in PBEsol and then r²SCAN and then HSE06, with its answer to a field (100 atoms): 829 s on 16 vCPUs (AMD EPYC).", "a core hole of a slab in VASP, in PBEsol and then r²SCAN and then HSE06, 2 runs (100 atoms): 392 to 436 s each on 16 vCPUs (AMD EPYC)."]}